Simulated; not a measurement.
{"material": "amorphous Hf₇₄Y₁₅Ti₁₁ oxide", "nominal_atomic_percent": {"Hf": 25.3, "O": 65.81, "Ti": 3.76, "Y": 5.13}, "how_its_cells_were_made": "The learned potential PET-MAD-S 1.6 cooled 6 melts of about 100 atoms (starting temperature 4100 to 4500 K) at 90 to 290 K/ps, with its pressure corrected to DFT's, to 45% of their starting temperature, and then to 300 K in a few ps. VASP, in r²SCAN+rVV10 without spin, then relaxed each glass's atoms and volume at 0 K. Springs kept the hot anions from pairing. So fast a quench leaves more disorder than a real glass has, and the composition may really crystallise or unmix.", "cells": 6, "density": {"method": "The volume that VASP's r²SCAN+rVV10 gave after the learned potential's quench.", "known_error": "It was 4% from the measured density (root mean square) in 45 oxide glasses and dense films.", "g_per_cm3": 8.38}, "thermal_conductivity": {"method": "Calculated by the harmonic theory of Allen and Feldman, in r²SCAN+rVV10 without spin, by our plane-wave PAW DFT code. That relaxed each cell's atoms again at its volume, to 0.003 eV/Å, and found its force constants by perturbation theory, at 500 eV and Γ. They were interpolated to 4×4×4 wavevectors, with the long-ranged forces of the Born charges. A mode's diffusivity sums its couplings to the others by the heat flux, and we gave that sum's delta function a Gaussian's standard deviation of 1.1 to 1.2 meV, which is four spacings of the lower half of the modes. The modes have Bose–Einstein statistics, and the structure is frozen at every temperature. Anharmonicity, the long free paths of sound waves, any electrons' heat and a film's interfaces are left out.", "known_error": "It usually reads low, and it failed its check on films. For about 55 bulk oxide glasses at room temperature, it gave a median 0.8 of the measured value, and 0.65 to 1.1 for eight in ten. About a quarter of those were measured as diffusivities, which we multiplied by our own heat capacities. For 19 oxide and nitride films the median was 0.8 too, but that range was 0.5 to 1.6, and it predicted the changes between one laboratory's films no better than assuming none. In–Zn and In–Ga–Zn oxides read 0.45 to 0.75, and no oxide of Hf or Zr could be checked. Other temperatures are nearly unchecked, and the cold values can be much lower still, as Si₃N₄'s was at 100 K.", "numerical_tests": "In tests on three to fourteen oxide cells each, other k-points, a higher cutoff or HSE06 moved the value at 300 K by under 2%. Twice the atoms moved Al₂O₃'s by 2%, and SiO₂'s by −1 ± 8%. VASP's force constants, with our own sum, agreed within 3% in two cells.", "cautions": ["Some of these results are doubtful; see the notes after them."], "at_300_k_w_per_m_k": 0.86, "its_standard_error_over_the_cells": 0.01, "by_cell_at_300_k_w_per_m_k": {"1": 0.835, "2": 0.893, "3": 0.859, "4": 0.872, "5": 0.892, "6": 0.809}, "thermal_diffusivity_at_300_k_mm2_per_s": 0.337, "by_temperature_w_per_m_k": {"100 K": 0.413, "150 K": 0.578, "200 K": 0.703, "250 K": 0.795, "300 K": 0.86, "400 K": 0.942, "500 K": 0.987, "600 K": 1.01}, "notes_on_the_results": {"cautions": ["In cell 6, the Bragg reflections are near or over our limit for a glass, so there may be some crystalline order."]}}, "minimum_thermal_conductivity": {"method": "Cahill and Pohl's formula, for comparison, with the speeds of sound from Voigt's averages of VASP's r²SCAN+rVV10 elastic constants. For those a learned potential proposed how the ions follow a strain.", "known_error": "For about 75 oxides and nitrides, the value at 300 K was a median 1.0 times the measured one, and 0.7 to 1.6 for eight in ten. Such cells' Young's moduli average about a fifth under the measured ones, so the speeds are probably a tenth low.", "longitudinal_and_transverse_speeds_km_per_s": [4.9, 2.57], "at_300_k_w_per_m_k": 0.94, "at_high_temperature_w_per_m_k": 1.0}, "thermodynamics": {"method": "Our harmonic sums over the same r²SCAN+rVV10 modes of our DFT code, at constant volume.", "known_error": "They weren't checked against measurements. They leave out anharmonicity, expansion, the glass transition and the configurational entropy.", "heat_capacity_j_per_g_k": {"100 K": 0.126, "150 K": 0.19, "200 K": 0.24, "250 K": 0.278, "300 K": 0.305, "400 K": 0.34, "500 K": 0.359, "600 K": 0.371}, "vibrational_entropy_at_300_k_j_per_k_and_mole_of_atoms": 20.0, "zero_point_energy_mev_per_atom": 67.6}, "vibrations": {"method": "Our sums over the same harmonic r²SCAN+rVV10 modes and Allen–Feldman diffusivities of our DFT code, with the cells pooled. A participation ratio is 1 where all atoms share a mode's energy equally.", "known_error": "They weren't checked against measurements. In four cells of various glasses, VASP's wavenumbers agreed within about 5 cm⁻¹ (root mean square). So small a cell describes the lowest band poorly, and overstates a localised mode's participation ratio.", "columns": ["per cent of the modes", "their mean diffusivity in mm²/s", "per cent of the conductivity at 300 K", "their mean participation ratio at Γ", "per cent of the infrared intensity at Γ, by the Born charges of every cell"], "by_wavenumber_per_cm": {"0 to 50": [1.6, 0.831, 5.4, 0.17, 0.2], "50 to 100": [7.8, 0.472, 14.3, 0.23, 0.8], "100 to 150": [10.0, 0.392, 14.9, 0.25, 1.4], "150 to 200": [8.8, 0.334, 10.9, 0.32, 3.1], "200 to 250": [8.2, 0.266, 7.8, 0.36, 6.8], "250 to 300": [7.2, 0.273, 6.7, 0.37, 11.9], "300 to 350": [6.9, 0.302, 6.7, 0.36, 14.5], "350 to 400": [7.2, 0.325, 7.1, 0.36, 13.0], "400 to 450": [7.3, 0.322, 6.6, 0.35, 13.3], "450 to 500": [7.1, 0.315, 5.8, 0.34, 10.1], "500 to 550": [6.3, 0.283, 4.2, 0.3, 7.6], "550 to 600": [5.8, 0.276, 3.5, 0.29, 6.5], "600 to 650": [4.5, 0.27, 2.4, 0.27, 4.4], "650 to 700": [3.2, 0.27, 1.5, 0.29, 2.0], "700 to 750": [3.5, 0.254, 1.4, 0.24, 2.1], "750 to 800": [3.0, 0.19, 0.8, 0.17, 1.6], "800 to 850": [1.3, 0.095, 0.2, 0.08, 0.7], "900 to 950": [0.1, 0.033, 0.0, 0.02, 0.1]}}, "dielectric_response": {"method": "Perturbation theory in r²SCAN+rVV10 by our DFT code, on a shifted 2×2×2 mesh, with the ions' part from the harmonic modes at Γ. One soft mode can dominate that part in a cell, so these are medians over every cell.", "known_error": "These weren't themselves checked against measurements. In 356 oxide cells both constants were a median 2% above those of a method in VASP, whose static constant erred by about 25% against measured oxides. That one was 1.6 to 1.8 times too high for five of nine films with much La or Zr, and only 0.4 to 0.6 of the four highest measured constants, those of Nb₂O₅, SrTa₂O₆, LaLuO₃ and a bismuth borate.", "electronic_dielectric_constant": 4.46, "static_dielectric_constant": 19.9, "mean_born_charges_e": {"Hf": 5.0, "O": -2.49, "Ti": 4.54, "Y": 3.98}}, "notes_on_the_results": {"remarks": ["3 of the 6 melts showed Bragg peaks at first, and ended amorphous only when cooled again, faster."]}, "run_times": ["r²SCAN+rVV10 relaxation, perturbation theory with a field and Allen–Feldman sums in our DFT code, 6 runs (97 to 102 atoms): 719 to 918 s each on 16 vCPUs (AMD EPYC)."]}